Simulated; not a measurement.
{"formula": "BaNdFe2O5", "space_group": "Pmma", "property": "spontaneous polarisation and its reversal", "method": {"name": "the symmetry of the structure as r²SCAN+U (U = 2.5 eV on Fe) relaxed it, within 0.03 Å", "program": "our DFT code", "known_error": "A shallow polar well can be lost in this method, as that of SbSI, a real ferroelectric, was in our tests."}, "notes": ["The remaining notes are on the crystal's structure and ground state.", "A measured crystal that otherwise matches it is reported with a distortion to a lower symmetry, which the calculated one lacks.", "Nd is calculated as trivalent, with its 4f electrons held in the core, so their moment and levels are left out. Its PAW file is pslibrary's, regenerated with an added f projector that was set by agreement with VASP.", "In our tests on oxides, the gap in r²SCAN with a U missed measured ones by 0.5 eV on average, and was about as often too wide as too narrow.", "r²SCAN+U can choose the wrong magnetic order, or give one to a crystal that really has none."], "caution": "The crystal's structure or ground state is in some doubt; see the notes after the results.", "values": {"spontaneous_polarisation_μC_per_cm2": 0}, "structure": {"cell": {"a": 8.189, "b": 3.89, "c": 7.67}, "sites": [["Ba", "2a", 0, 0, 0], ["Nd", "2c", 0, 0, 0.5], ["Fe", "2f", 0.25, 0.5, 0.2489], ["Fe", "2f", 0.25, 0.5, 0.7366], ["O", "2e", 0.25, 0, 0.3072], ["O", "2e", 0.25, 0, 0.6866], ["O", "2f", 0.25, 0.5, 0.004], ["O", "4j", 0.0137, 0.5, 0.3021]], "relaxed_in": "r²SCAN+U (U = 2.5 eV on Fe)", "starting_structure": "a measured one from the Crystallography Open Database"}, "ground_state": {"method": "r²SCAN+U", "program": "our DFT code", "energy_above_hull_meV_per_atom": 2, "magnetic_order_without_4f_moments": "antiferromagnetic"}, "notes_on_the_results": {"notes": ["The polar starting structure relaxes into one that isn't polar, and so has nothing to reverse.", "The remaining notes are on the crystal's structure and ground state.", "The crystal's relaxation began in space group Pmc2_1 with 18 atoms in the primitive cell, and ended within 0.03 Å of the higher symmetry of space group Pmma.", "The lowest calculated mixture of competing phases rests on the fitted energy of Fe, with which that metal's compounds are usually off by 0.1 eV for each of its atoms, and seldom by over 0.3. Alloys and other metal-rich compounds of Fe are left out in r²SCAN+U, and one of them might lower the mixture."]}}